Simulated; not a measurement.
{"film": "amorphous In–Zn oxide (In:Zn = 5:1)", "defect": "one F in place of an O", "series": "F atoms in place of O in amorphous In–Zn oxide (In:Zn = 5:1), from site to site", "method": "Plane-wave PAW DFT in our DFT code, at the one k-point (¼, ¼, ¼) and at the film's own fixed lattice. r²SCAN found the structures, with the middle of a smooth cutoff at 330 eV in the searches and then at 540 eV. HSE06, DD-PBE0 and HISS are single points at those structures, at 510 eV. DD-PBE0 has 1/ε∞ = 0.244 of exact exchange, by the film's calculated ε∞, and HISS is a double range-separated hybrid. An even number of electrons was relaxed without spin, and then tested for a lower magnetic state in r²SCAN, but not in the hybrids. \"HSE06, relaxed\" is no single point, but has each structure converged again in HSE06. At each charge DFT relaxed starting structures about the site. Where a first round of those gave a form of the wanted sort, with an even number of electrons, a learned potential proposed more. The lowest form of that sort was taken, which needn't be the lowest in the cell. Where hops were searched, it then settled, step by step, into any lower minimum that it reaches with its charge kept, either over less than 0.2 eV or, if that minimum is no hop away, by a way no higher than its lowest hop. The film wasn't annealed about it. At +1 it's the ion F⁻ at the chosen O's site, or within 2.5 Å of it. At −1, r²SCAN searched for a form that traps two further electrons on metals, of which one lies within 4.2 Å of that site or of the ion. Where there is none, or the level (+1/−1) lies over the conduction edge, it's a shallow donor as far as this search shows, and any such trap is at most metastable. Its starts had the ion at or beside its site, so that form and level are for an ion that has had no time to diffuse away. Parting into a neutral vacancy and a distant ion is often lower, and is estimated apart, where both were calculated. That adds the vacancy's formation energy to that of the added ion that is its cell's lowest in r²SCAN, with no interaction or barrier. Charge 0 wasn't searched, since all three traps of one electron that we tested gave it to the band in a larger cell. A formation energy has the Fermi level at the same method's conduction edge, counts F from ½F₂ and O from ½O₂ at rest, and has Kumagai and Oba's correction for a charge's images. A level (q/q′) is the Fermi level at which those charges' lowest forms tie. Unless they say otherwise, levels are counted from the same method's conduction edge in the perfect cell, with its atoms at rest, so a positive one is in the band. The valence edge is that cell's highest filled level, and a level under it means that the holes would rather be in the band. Two charges' forms may lie at different places, and what is calculated from both then includes the energy of that move. The edges are from a 2×2×2 mesh through Γ. Electrons that spread over more than a quarter of the atoms are the band's, and give no value. Atoms' charges and spins, lengths and harmonic wavenumbers are r²SCAN's, the last with all but the defect's own atoms held. A free energy adds the ideal gases, those atoms' modes and an O₂'s spin states, less the chosen O's three modes for each O of the film that those atoms include or replace, and no other change in the film's vibrations or edges. To see whether the glass itself had relaxed, each of r²SCAN's forms was undone and relaxed, which can miss a gain. A form one hop away wasn't, and may include one. It's the end of a hop that was recorded, and others may end lower. In, Ga and Zn count as bonded to O, F or N within 2.65, 2.35 and 2.5 Å, and to Cl within 0.35 more. Two anions are bonded within 2.1 Å, or 2.3 with Cl. A metal's count of O leaves out an added O₂. Its bond to O is broken or made if it passes that length by 0.15 Å on both sides. Coordinates are in Å from the middle of the defect's anions, or from the O that has most of a lone hole, as are a form's distances to the chosen site and to other forms. The film's change leaves out any atom that is added or taken out, with its bonds.", "film's_making": "The film is modelled by 7 cubic, periodic and stoichiometric cells of 174 atoms, with no surface and no hydrogen of their own. A learned potential cooled each from a melt, at 30 K/ps from 1,900 to 700 K, at no pressure. Most compositions were cooled more slowly, but those like this one then tend to crystallise. 1 more of this film's cells was dropped for beginning to crystallise. r²SCAN relaxed the cells to zero pressure, though a cube keeps a shear stress of about 1 GPa, and aged them: it put a vacancy (neutral, and +2) or a proton at each O, or a hydride beside each metal atom, relaxed, undid that and relaxed again, and kept any form that was over 0.04 eV lower with no O–O or metal–metal bond. A wider search can still find lower ones. A sputtered or ALD film isn't made so, and its structure may differ.", "known_errors": "At 30 sites of ten such defects in three compositions, r²SCAN's search was repeated with up to twice the starts and other random shakes. Of their 55 forms, 51 kept their energy within 0.05 eV. The other four differed by 0.3 to 0.5 eV (20 to 35% of r²SCAN's mean gap), two each way, so a search can miss a lower form. The two that fell were among the five traps beside F or Cl, so the level (+1/−1) may well be too high, there by 0.15 eV. In cells four times as large, relaxed again in r²SCAN at the lower cutoff and with no new search, 55 formation energies moved by 0.13 eV, and 39 levels by 0.12 (root mean squares; both about 9% of that gap). Those of charged added O, of two holes and of two trapped electrons moved by up to 0.5. At the same structures, 16 r²SCAN levels differed in VASP by 0.04 eV, and 47 formation energies by 0.08 (root mean squares; 3 and 6% of that gap). From each method's conduction edge, 27 two-electron levels of added O, and of N, F or Cl in an O's place, lay on average 0.60 eV higher in r²SCAN than in the RPA with G₀W₀'s edge, and 0.42 higher in HSE06 (20 and 14% of G₀W₀'s gap). DD-PBE0's and HISS's differed from the RPA's by 2 and 4% of it (root mean squares).", "lab_check": "No energy or level of this defect in an amorphous film was compared with a measurement, so those and their trends with composition are unchecked. In crystals, the enthalpies of making ZnF₂ and GaF₃ from their metals' oxides and F₂, with O₂ given off, were compared with measured ones, at 298 K and with r²SCAN's harmonic modes. HSE06's were 2.5% off (0.05 eV for each F; a root mean square), within our bar of 0.2 eV, r²SCAN's and DD-PBE0's 3%, and HISS's 6%. In crystalline In₂O₃ and ZnO, r²SCAN's search found no form that traps further electrons. That agrees with measured films of In₂O₃ and (Mg,Zn)O, in which F is a shallow donor, though most of their F gives no carrier. HSE06's gap of amorphous InGaZnO₄ is 21% under measured ones, and DD-PBE0's and HISS's are 8 to 9% over.", "cell": {"atoms": "In60 Zn12 O102", "side_Å": 13.26, "film's_density_g/cm³": 6.63}, "site": "cell 7, site 89 (In4), an O that was chosen at random, apart from its cell's others", "that_O_in_the_perfect_film": {"its_metals_(and_how_many_O_each_has)": "In at 2.08 Å (6 O), In at 2.17 Å (6 O), In at 2.28 Å (5 O), In at 2.29 Å (6 O)", "Bader_charge_e": -1.29, "electron's_potential_energy_over_the_mean_at_O_eV": -0.2, "atoms_within_3.5_Å_of_it_xyz": "O 0.00 0.00 0.00; In 1.94 0.75 0.15; In -0.65 -0.10 2.06; In -1.19 1.94 -0.18; In -0.83 -1.25 -1.73; O -2.09 0.44 -1.48; O 0.87 2.84 -0.01; O 0.29 -2.37 1.82; O 1.08 1.18 2.55; O -1.60 1.81 1.87; O -2.37 -1.21 1.57; O 2.79 -1.10 0.81; O 2.54 0.84 -1.88; In 1.77 -2.81 0.24; O 0.87 -1.35 -2.95; O -0.02 -3.28 -0.79; O -2.50 -2.25 -0.81; Zn -3.44 -0.56 -0.16"}, "cell's_gap_eV": {"r²SCAN": 0.7, "HSE06": 1.76, "DD-PBE0": 2.39, "HISS": 2.64, "HSE06, relaxed": 1.83}, "calculated_static_permittivity_in_the_correction": 15.4, "charges": [{"charge": "+1", "starting_structures": "26", "it_is": "a fluoride ion", "its_anions": [{"atom": "F", "its_metals_(and_how_many_O_each_has)": "In at 2.20 Å (4 O), In at 2.34 Å (4 O), In at 2.35 Å (5 O)", "Bader_charge_e": -0.81}], "from_the_chosen_site_Å": 0.83, "film's_change": {"furthest_move": "In by 0.95 Å", "move_over_0.5_Å": "3 In and 7 O", "bonds_broken": "5 In–O and 1 Zn–O", "bonds_made": "6 In–O and 1 Zn–O"}, "atoms_within_3.5_Å_xyz": "F 0.00 0.00 0.00; In 1.77 1.30 0.02; In -0.97 0.89 1.93; In -0.80 -0.63 -2.11; O -1.68 1.25 -1.53; O 0.27 -2.24 1.54; O 2.62 -0.59 0.70; O -2.39 -0.48 1.33; O 0.93 1.89 1.87; In 1.66 -2.28 -0.17; O -0.11 -2.61 -1.23; In -1.54 -2.43 0.42; O 1.87 1.21 -2.00; O -2.54 -1.43 -1.13; In 1.57 -1.28 2.76; Zn -3.39 0.26 -0.46", "its_own_atoms'_wavenumbers_cm⁻¹": [342, 267, 217], "formation_energy_eV": {"r²SCAN": -1.78, "HSE06": -1.57, "DD-PBE0": -1.29, "HISS": -1.16, "HSE06, relaxed": -1.56}, "of_which_the_images'_correction_in_r²SCAN_eV": 0.06, "to_add_for_a_free_energy_eV": {"against": "1 bar of F₂ and 0.2 bar of O₂"}}, {"charge": "−1", "starting_structures": "41, of which 30 shared their charge with a band, or had no bond to hold it", "it_is": "a fluoride ion, with two electrons trapped near it", "its_anions": [{"atom": "F", "its_metals_(and_how_many_O_each_has)": "In at 2.19 Å (5 O), In at 2.20 Å (5 O)", "Bader_charge_e": -0.82}], "trapped_electrons": {"of_the_highest_filled_level": "In with 5 O has 15% (and gains 0.49 e), In with 4 O has 7% (and gains 0.26 e)", "closest_of_those_metals": "In–In at 2.99 Å, against 3.08 in the perfect film"}, "from_the_chosen_site_Å": 0.74, "film's_change": {"furthest_move": "O by 1.48 Å", "move_over_0.5_Å": "5 O and 1 In", "bonds_broken": "5 In–O and 1 Zn–O", "bonds_made": "3 In–O and 1 Zn–O"}, "atoms_within_3.5_Å_xyz": "F 0.00 0.00 0.00; In -0.96 -0.57 -1.89; In 1.69 1.39 0.23; In 1.60 -2.19 0.15; O -2.02 1.24 -1.38; O 2.58 -0.47 0.89; O -0.16 -2.64 -0.95; In -1.22 1.20 2.29; O 0.22 -2.21 1.82; In -1.57 -2.40 0.72; O -2.43 -0.41 1.64; O 0.80 1.93 2.13; O 1.99 1.34 -1.79; O -2.62 -1.46 -0.83; O 0.72 -0.79 -3.12; In -1.49 3.03 -0.06; Zn -3.45 0.26 -0.10", "its_own_atoms'_wavenumbers_cm⁻¹": [361, 245, 178], "trapped_electrons'_Kohn–Sham_level_from_the_conduction_edge_eV": {"r²SCAN": 0.43, "HSE06": 0.18, "DD-PBE0": -0.37, "HISS": -0.01, "HSE06, relaxed": -0.23}, "formation_energy_eV": {"r²SCAN": -0.22, "HSE06": -0.12, "DD-PBE0": -0.36, "HISS": 0.0, "HSE06, relaxed": -0.24}, "of_which_the_images'_correction_in_r²SCAN_eV": 0.07, "to_add_for_a_free_energy_eV": {"against": "1 bar of F₂ and 0.2 bar of O₂"}}], "between_the_charges'_forms_in_r²SCAN_Å": {"+1 and −1": 0.3}, "levels_from_the_conduction_edge_eV": {"(+1/−1)": {"r²SCAN": 0.78, "HSE06": 0.73, "DD-PBE0": 0.46, "HISS": 0.58, "HSE06, relaxed": 0.66}}, "stablest_of_these_charges_at_the_conduction_edge,_before_any_hop": {"r²SCAN": "+1", "HSE06": "+1", "DD-PBE0": "+1", "HISS": "+1", "HSE06, relaxed": "+1"}, "those_methods_agree_on_it": true, "formation_energy_of_this_site's_bare_vacancy,_before_any_settling_elsewhere,_by_charge_eV": {"+2": {"r²SCAN": 1.15, "HSE06": 1.37, "DD-PBE0": 1.93, "HISS": 2.61, "HSE06, relaxed": 1.45}}, "energy_of_filling_it_from_½F₂,_with_electrons_at_the_conduction_edge_eV": {"from charge +2 to +1": {"r²SCAN": -2.93, "HSE06": -2.94, "DD-PBE0": -3.23, "HISS": -3.77, "HSE06, relaxed": -3.01}}, "notes": ["At charge +1, this is the form into which it settled while its hops were searched, 0.05 eV under the first search's lowest in r²SCAN. ", "At charge +1, the film doesn't go back once the defect is undone, but in r²SCAN stays 0.13 eV over where it began.", "At charge −1, in r²SCAN, HSE06, HISS and relaxed HSE06, the highest filled level lies over the conduction edge or within 0.3 eV of it, so in a larger cell the band may take its electrons.", "In r²SCAN, HSE06, DD-PBE0, HISS and relaxed HSE06 it's a shallow donor here, unless the ion can leave its site behind, and this form at −1 is at most metastable."], "note_on_the_runs": "A run of rough relaxations has up to four, with the time of all and the steps of the longest.", "run_times": ["rough r²SCAN relaxations of a search, in our DFT code, 35 runs (174 atoms): 103 to 2,700 s each on 4 vCPUs (AMD EPYC, Intel Xeon).", "relaxations with a learned potential, and not DFT (174 atoms): 7 s on one shared H100.", "r²SCAN relaxation and single point, in our DFT code, 6 runs (174 atoms): 165 to 573 s each on 8 vCPUs (AMD EPYC, Intel Xeon).", "single points in HSE06, DD-PBE0, HISS, with the search for lower states, in our DFT code, 3 runs (174 atoms): 42 to 63 s each on one H100.", "HSE06 relaxation and single point, in our DFT code, 3 runs (174 atoms): 22 to 26 s each on one H100.", "r²SCAN force constants by finite differences, in our DFT code, 4 runs (174 atoms): 179 to 428 s each on 8 vCPUs (AMD EPYC, Intel Xeon).", "the molecule F₂ in each method, with its modes, in our DFT code (2 atoms): 262 s on 8 vCPUs (AMD EPYC 9755).", "the molecule O₂ in each method, in our DFT code (2 atoms): 76 s on one H200.", "rough r²SCAN relaxations of a search, in our DFT code (174 atoms): 8 s on one H200.", "r²SCAN relaxation and single point, in our DFT code (174 atoms): 17 s on one H200.", "single points in HSE06, DD-PBE0, HISS, with the search for lower states, in our DFT code (174 atoms): 43 s on one H200.", "HSE06 relaxation and single point, in our DFT code (174 atoms): 25 s on one H200.", "single points in r²SCAN, HSE06, DD-PBE0, HISS, with the search for lower states, in our DFT code (174 atoms): 135 s on one H200.", "single points in HSE06, with the search for lower states, in our DFT code (174 atoms): 39 s on one H200."]}